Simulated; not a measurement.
{"defect": "In in place of Si", "place": "5.7 Å into the amorphous SiO₂ from interface 1, amorphous InGaZnO₄ under amorphous SiO₂", "stack": "amorphous SiO₂ on amorphous InGaZnO₄ (model 2)", "series": ["In on the Si site of amorphous SiO₂ in a stack of amorphous SiO₂ on amorphous InGaZnO₄ (model 2), by its depth at interface 1, amorphous InGaZnO₄ under amorphous SiO₂"], "model": "The clean cell has 245 atoms and is 11.0 × 11.0 Å in the plane. It repeats 14 Å of amorphous InGaZnO₄ and 13 Å of amorphous SiO₂, with no vacuum. The periodic stack has 14 Å of amorphous InGaZnO₄ and 13 Å of amorphous SiO₂, with two abrupt interfaces and no hydrogen. Both glasses were melted and quenched together, with walls to keep their cations from mixing, on the learned potential NEP89, and then annealed on the learned potential PET-MAD, while a restraint kept the layers from polarising along the normal. This one was chosen from 8 that r²SCAN relaxed, by their energies, gaps, built-in fields and odd coordinations. r²SCAN aged it by keeping whichever of 280 local disturbances lowered it, and relaxed its atoms and its period at a fixed area. It is one model of many possible local structures.", "method": "Plane-wave PAW DFT in our DFT code, with waves that fade out about a cutoff of 510 eV and end at 561, the one k-point (¼, ¼, ¼) and 0.01 eV of Gaussian smearing. The meta-GGA r²SCAN and the screened hybrid HSE06 each relaxed all the atoms, at a fixed lattice. The learned potential PET-MAD, which knows no charge, relaxed 48 starts near this site and proposed 15 forms. Rough neutral single points, and then the relaxed states' orbitals, suggested which charges could be stable with the Fermi level between about -1.2 and 4.2 eV on HSE06's scale below. No charge past ±4 was tried, nor past ±2 in a cell that differs from the clean one only by an O atom or an added H. r²SCAN relaxed the likeliest forms, and some that were built by rule, with the charge +1, 0 or −1. In each charge that it held, it also relaxed any new form among the lowest two that another learned potential found from those forms and 32 or more distortions. That search had two rounds, whose starts and forms are counted together, repeats included. The second had more and other distortions, and handed up to twice as many forms to r²SCAN. HSE06 relaxed the lowest of them and further starts, with the charge +1, 0 or −1. Each charge's lowest state was then solved again, in every functional, with a free spin and a search for lower electronic states. A charge counts only if it stays at the defect. Its periodic images are removed by this study's own solution of Komsa and Pasquarello's model, with a Gaussian charge and a fitted dipole between layers of calculated permittivity, lined up at the far atoms. As a check, HSE06 relaxed each state again in a cell of twice the area, without that search. A layer's band edges are calculated apart, in the same functional on a k-mesh, and lined up by the potential at its inner atoms. They are the bulk material's, and lack a thin layer's confinement, though a monolayer's are those of the lone sheet. A crystal's have r²SCAN's shift from spin–orbit coupling, which nothing else has, and a glass's lie in the tails of its bands. No energy has vibrations or temperature.", "known_errors": "Against 10 measured levels of dangling bonds at Si and SiC under SiO₂, HSE06 was 0.58 eV off on average (28% of the gap). That failed our check, as it did no better between like cases than predicting no change. On Si its +1/0 levels were on average 0.31 eV too low (28%), and its 0/−1 levels 0.13 eV too high (12%). On SiC those of a C adatom over a second-layer C, which may not be the measured centre, were 2.01 eV too high (62%). Against 46 measured levels of main-group defects in bulk crystals, placed in the middle of such stacks' channels, HSE06 gave a value for 43, and was 0.13 eV off on average (7% of the gap). That missed our marks, but beat predicting no change between like cases. Against 24 measured levels of transition metals placed likewise, HSE06 was 0.18 eV off on average (13% of the gap). That passed our check. Against 9 measured levels in insulators, which are less surely assigned, HSE06 gave a value for 7, and was 0.54 eV off on average (8% of the insulator's calculated gap), mostly too low. That missed our marks, but beat predicting no change between like cases. Against 36 measured valence offsets at insulators, HSE06 was 0.73 eV off on average (36% of their size), mostly too low. That missed our marks, but beat predicting no change between like cases. HSE06's isotropic hyperfine couplings were a median of 22% from 9 measured ones. That missed our marks, but beat predicting no change between like cases. This stack's HSE06 barrier for holes from amorphous InGaZnO₄ into amorphous SiO₂, as a mean over its interfaces, is 0.48 eV (30%) under one laboratory's measurement. A 4×4 k-mesh moved r²SCAN's formation energies of seven defects by up to 0.03 eV (about 1%) in a stack on Si that is 12 Å wide, and a Si vacancy's by 0.18 eV (about 5%) in one of 11 Å. The search for forms had one round unless the method says two, and it can miss a lower one, above all in a glass. After one round, a harder search put some charge over 0.1 eV lower in r²SCAN in 18 of 70 random defects, by 0.55 eV on average (19% of those formation energies) and up to 1.3. After two, a third round did so in 8 of 50 others, by 0.47 eV on average (23% of those formation energies) and up to 1.0. A state with fewer than two unpaired electrons had our DFT code's light search for lower electronic states, and its standard one lowered none of 180 such states. In 139 defects, VASP's r²SCAN levels on the same structures differed by 0.02 eV on average (0.8% of the first layer's HSE06 gap).", "notes": ["In HSE06's charge +1 the stack's own anions have bonded to each other (O132–O213), which takes two holes. A level that makes such a bond may be the stack's own, and the search reaches it beside only some defects.", "The defect may have further levels in its own layer's wider gap, since a charge whose orbital lies in the bands of amorphous InGaZnO₄ can't be kept on it here."], "conventions": "Edges, levels and orbitals count from each functional's own valence edge of amorphous InGaZnO₄, where that layer comes nearest to the defect. A formation energy has the Fermi level there, and exchanges atoms with tetragonal In and Si. A solid element has its r²SCAN structure, a dense k-mesh, and no spin unless it's Cr, Mn, Fe, Co or Ni. A hybrid's energy for a metal is a doubtful zero, as the program often warned there of an unstable state, and its search lowered Co and Ni by 0.1 to 0.3 eV an atom. Atoms keep their numbers in the clean stack. The near atoms' places count from the defect's centre, with z across the layers. Each is at its periodic image nearest that, so a bond may cross the cell's edge. An IAO charge is an atom's charge in our DFT code's intrinsic atomic orbitals. A distortion includes any shift of whole layers against each other, which so small a cell can exaggerate.", "the_site_in_the_clean_stack_in_HSE06": {"atoms": [{"atom": "Si152", "bonds_angstrom": ["O 1.609", "O 1.626", "O 1.627", "O 1.629"], "bond_angles_degrees": [102.5, 107.1, 109.1, 111.8, 111.9, 114.5], "iao_charge": 1.85}]}, "band_edges_eV": {"HSE06": {"amorphous InGaZnO₄": {"valence": 0.0, "conduction": 2.62}, "amorphous SiO₂": {"valence": -1.16, "conduction": 6.31}}, "HISS": {"amorphous InGaZnO₄": {"valence": 0.0, "conduction": 3.55}, "amorphous SiO₂": {"valence": -1.31, "conduction": 7.23}}, "TASK": {"amorphous InGaZnO₄": {"valence": 0.0, "conduction": 2.47}, "amorphous SiO₂": {"valence": -1.37, "conduction": 7.13}}, "r²SCAN": {"amorphous InGaZnO₄": {"valence": 0.0, "conduction": 1.51}, "amorphous SiO₂": {"valence": -1.13, "conduction": 5.23}}}, "lowest held charges as the Fermi level rises through the gap of amorphous InGaZnO₄": {"HSE06": ["+1", "0", "−1"], "HISS": ["+1", "0", "−1"], "TASK": ["−1"], "r²SCAN": ["−1"]}, "charge_transition_levels": [{"charges": "+1/0", "eV": {"HSE06": 0.12, "HISS": 0.36, "TASK": -1.0}, "against amorphous InGaZnO₄": {"in the gap": ["HSE06", "HISS"], "under the valence edge": ["TASK"]}, "in_HSE06": {"both_charges_can_be_the_lowest": true, "mass_weighted_distortion_angstrom_root_u": 20.2, "note": "The two charges differ in their bonds, so the distortion and any relaxation energy include that rebonding, which may have a barrier.", "from the edges of amorphous InGaZnO₄, eV": {"over_valence": 0.12, "under_conduction": 2.5}, "from the edges of amorphous SiO₂, eV": {"over_valence": 1.28, "under_conduction": 6.19}, "eV in a cell of twice the area": 0.15}}, {"charges": "0/−1", "eV": {"HSE06": 0.46, "HISS": 0.9, "TASK": -0.34}, "against amorphous InGaZnO₄": {"in the gap": ["HSE06", "HISS"], "under the valence edge": ["TASK"]}, "in_HSE06": {"both_charges_can_be_the_lowest": true, "from the edges of amorphous InGaZnO₄, eV": {"over_valence": 0.46, "under_conduction": 2.16}, "from the edges of amorphous SiO₂, eV": {"over_valence": 1.62, "under_conduction": 5.85}, "at the fixed atoms of charge 0": {"vertical_level_eV": 2.25, "relaxation_energy_eV": 1.79}, "eV in a cell of twice the area": 0.49}}], "U = E(q+1) + E(q−1) − 2E(q), in eV, by q": {"0": {"HSE06": 0.34, "HISS": 0.54, "TASK": 0.65}}, "charge_states": [{"charge": "+1", "formation_energy_eV": {"HSE06": 7.13, "HISS": 7.14, "r²SCAN": 7.87}, "in_HSE06": {"net_spin_moment_mu_B": 0, "atoms": [{"atom": "In246", "bonds_angstrom": {"O220": 1.943, "O95": 1.984, "O237": 2.381, "O213": 2.386, "O130": 2.451}, "iao_charge": 1.44}, {"atom": "In34", "bonds_angstrom": {"O98": 1.995, "O78": 2.095, "O222": 2.102, "O183": 2.23, "O82": 2.276}, "iao_charge": 1.28, "iao_charge_in_the_clean_stack": 1.29}, {"atom": "O192", "bonds_angstrom": {"Si158": 1.6, "In36": 2.27, "In23": 2.296}, "bond_angles_degrees": [93.6, 100.6, 107.7], "iao_charge": -0.9, "iao_charge_in_the_clean_stack": -0.91}, {"atom": "In36", "bonds_angstrom": {"O134": 2.042, "O221": 2.07, "O120": 2.133, "O233": 2.206, "O192": 2.27}, "iao_charge": 1.34, "iao_charge_in_the_clean_stack": 1.34}, {"atom": "O87", "bonds_angstrom": {"Si158": 1.617, "Si149": 1.626}, "bond_angles_degrees": [123.2], "iao_charge": -0.9, "iao_charge_in_the_clean_stack": -0.88}, {"atom": "O132", "bonds_angstrom": {"O213": 1.445, "Si155": 1.741}, "bond_angles_degrees": [127.8], "iao_charge": -0.43, "iao_charge_in_the_clean_stack": -0.91}, {"atom": "Si167", "bonds_angstrom": {"O229": 1.611, "O203": 1.616, "O130": 1.654, "O213": 1.679}, "bond_angles_degrees": [97.8, 99.6, 104.4, 109.4, 118.0, 128.1], "iao_charge": 1.8, "iao_charge_in_the_clean_stack": 1.82}], "new_bonds_angstrom": {"In36–O192": 2.27, "O95–In246": 1.98, "O130–Si167": 1.65, "O130–In246": 2.45, "O132–O213": 1.44, "O213–In246": 2.39, "O220–In246": 1.94, "O237–In246": 2.38}, "broken_bonds_angstrom": {"In34–O192": 3.23, "In36–O87": 2.81, "O132–Si167": 2.67}, "largest_move_of_a_host_atom_angstrom": {"within 5 Å": 1.15, "beyond": 1.15}, "localised_orbitals": [{"eV": 3.19, "spin": "both", "filling": 0.0, "share_on_the_near_atoms": 0.9, "largest_shares": {"In246": 0.37, "O213": 0.12, "O220": 0.09, "O132": 0.08}}], "included_correction_for_periodic_images_eV": 0.15, "near_atoms_angstrom": {"In246": [-0.43, -0.23, -0.07], "O220": [0.46, -1.56, 1.04], "O95": [-0.24, 0.3, -1.97], "O130": [0.99, 1.72, 0.35], "O213": [-1.49, 1.75, 0.74], "O237": [-2.04, -1.31, -1.45], "Si167": [-0.22, 2.83, 0.56], "Si170": [2.53, 1.75, -0.42], "Si164": [-1.38, -0.49, -2.78], "Si171": [1.78, -2.47, 1.06], "O118": [2.41, 1.32, -1.95], "O194": [3.39, 0.72, 0.43], "O116": [2.08, -3.08, -0.41], "O132": [-2.76, 2.28, 1.18], "O235": [3.11, -1.63, 1.47], "O203": [-0.17, 3.72, -0.78], "O216": [-1.0, -1.35, 3.68], "O229": [-0.48, 3.78, 1.83], "O210": [-2.56, 0.43, -3.36], "Si155": [-3.04, 3.54, 2.34], "O134": [1.98, -3.54, -3.93], "Si149": [-1.58, 4.38, -4.26], "Si158": [1.09, 3.82, -5.08], "O87": [-0.04, 4.83, -4.53], "O233": [-0.35, -2.87, -6.16], "In36": [1.42, -4.13, -5.8], "O120": [2.81, -2.58, -6.29], "O192": [2.24, 4.76, -5.7], "O183": [2.99, 2.27, -7.3], "O98": [5.45, 4.36, -5.43], "In23": [1.87, 4.05, -7.85], "O221": [1.19, -4.98, -7.67], "In34": [4.85, 3.48, -7.12], "O78": [-5.48, 1.66, -7.9], "O222": [3.79, 4.51, -8.61], "O82": [-4.55, 4.45, -8.42]}}, "change of HSE06's formation energy in a cell of twice the area, eV": -0.11, "higher_forms_without_the_electronic_search": {"r²SCAN": [{"eV_higher": 0.34, "net_spin_moment_mu_B": 0, "new_bonds_angstrom": {"In36–O192": 2.28, "O95–In246": 1.97, "O130–O213": 1.51, "O130–In246": 2.41, "O213–In246": 2.24, "O220–In246": 1.93, "O237–In246": 2.37}, "broken_bonds_angstrom": {"In34–O192": 3.26, "In36–O87": 2.78}}]}}, {"charge": "0", "formation_energy_eV": {"HSE06": 7.25, "HISS": 7.5}, "in_HSE06": {"net_spin_moment_mu_B": 1, "atoms": [{"atom": "In246", "bonds_angstrom": {"O213": 1.964, "O220": 1.974, "O95": 2.003, "O130": 2.209}, "bond_angles_degrees": [85.2, 96.6, 103.0, 117.7, 119.4, 120.6], "iao_charge": 1.4}, {"atom": "O130", "bonds_angstrom": {"Si170": 1.666, "In246": 2.209}, "bond_angles_degrees": [132.0], "iao_charge": -0.49, "iao_charge_in_the_clean_stack": -0.93}], "new_bonds_angstrom": {"O95–In246": 2.0, "O130–In246": 2.21, "O213–In246": 1.96, "O220–In246": 1.97}, "largest_move_of_a_host_atom_angstrom": {"within 5 Å": 0.59, "beyond": 0.29}, "hirshfeld_spins": {"O130": 0.77, "O194": 0.13}, "hyperfine_couplings_MHz": [{"atom": "O130", "isotope": "O-17", "isotropic": -44.4, "principal_values": [-299.9, 82.2, 84.4]}, {"atom": "O194", "isotope": "O-17", "isotropic": -19.9, "principal_values": [-70.4, 5.3, 5.4]}, {"atom": "In246", "isotope": "In-115", "isotropic": -61.7, "principal_values": [-66.3, -60.8, -58.0]}, {"atom": "Si170", "isotope": "Si-29", "isotropic": 35.5, "principal_values": [33.7, 35.8, 37.0]}], "localised_orbitals": [{"eV": 1.12, "spin": "down", "filling": 0.0, "share_on_the_near_atoms": 0.96, "largest_shares": {"O130": 0.74, "O194": 0.13}}], "included_correction_for_periodic_images_eV": 0.0, "near_atoms_angstrom": {"In246": [0.0, 0.0, 0.0], "O213": [-1.13, 1.38, 0.81], "O220": [0.5, -1.55, 1.12], "O95": [0.18, -0.08, -1.99], "O130": [1.66, 1.42, 0.35], "O237": [-2.04, -1.34, -1.69], "Si164": [-1.12, -0.52, -2.79], "Si171": [1.78, -2.48, 1.03], "Si167": [-1.41, 2.93, 0.85], "Si170": [3.04, 1.76, -0.52], "O116": [1.91, -3.11, -0.46], "O118": [2.84, 1.36, -2.05], "O203": [-0.77, 3.66, -0.51], "O235": [3.14, -1.64, 1.34], "O210": [-2.01, 0.72, -3.29], "O194": [3.9, 0.71, 0.32], "O216": [-1.0, -1.17, 3.69]}}, "change of HSE06's formation energy in a cell of twice the area, eV": -0.08, "higher_forms_without_the_electronic_search": {"HSE06": [{"eV_higher": 0.23, "net_spin_moment_mu_B": 1, "new_bonds_angstrom": {"O95–In246": 2.3, "O130–In246": 1.96, "O213–In246": 1.95, "O220–In246": 1.96}}, {"eV_higher": 2.54, "net_spin_moment_mu_B": 1, "new_bonds_angstrom": {"In36–O192": 2.3, "O95–In246": 2.1, "O130–Si167": 1.64, "O132–O213": 1.44, "O220–In246": 2.02}, "broken_bonds_angstrom": {"In34–O192": 3.21, "O132–Si167": 2.65}}]}}, {"charge": "−1", "formation_energy_eV": {"HSE06": 7.71, "HISS": 8.4, "r²SCAN": 6.68}, "in_HSE06": {"net_spin_moment_mu_B": 0, "atoms": [{"atom": "In246", "bonds_angstrom": {"O213": 1.993, "O130": 2.001, "O220": 2.011, "O95": 2.032}, "bond_angles_degrees": [94.7, 102.7, 110.2, 114.4, 114.9, 118.4], "iao_charge": 1.38}], "new_bonds_angstrom": {"O95–In246": 2.03, "O130–In246": 2.0, "O213–In246": 1.99, "O220–In246": 2.01}, "largest_move_of_a_host_atom_angstrom": {"within 5 Å": 0.52, "beyond": 0.29}, "included_correction_for_periodic_images_eV": 0.16, "near_atoms_angstrom": {"In246": [0.14, 0.2, 0.05], "O220": [0.44, -1.5, 1.08], "O95": [0.15, -0.18, -1.95], "O213": [-1.29, 1.38, 0.78], "O130": [1.6, 1.56, 0.24], "Si164": [-1.14, -0.52, -2.77], "Si171": [1.75, -2.37, 1.02], "O237": [-2.19, -1.31, -1.8], "Si167": [-1.44, 2.94, 0.84], "Si170": [2.98, 1.76, -0.46], "O235": [3.09, -1.47, 1.3], "O116": [1.93, -3.08, -0.43], "O203": [-0.77, 3.7, -0.49], "O118": [2.91, 1.36, -2.05], "O210": [-1.92, 0.8, -3.3], "O216": [-1.02, -1.21, 3.71], "O194": [4.1, 0.82, 0.22]}}, "change of HSE06's formation energy in a cell of twice the area, eV": -0.05}], "to_add_to_HSE06's_formation_energies_eV": {"with Si from amorphous SiO₂ that is in equilibrium with the element O": -8.58}, "charges_tried_and_not_held": {"r²SCAN": {"0": "a hole lay in the stack's own filled states, wholly or in part"}}, "agreement_of_the_functionals": {"formation_energies_of_one_sign": "3 of 3"}, "run_times": ["r²SCAN relaxation in our DFT code, 20 runs (245 atoms): 64 to 1,557 s each on 16 vCPUs (AMD EPYC, AMD EPYC 9755, Intel Xeon, Intel Xeon Platinum 8375C).", "search of the defect's forms with the learned potential PET-MAD, 2 runs (245 atoms): 154 to 337 s each on 16 vCPUs (AMD EPYC).", "r²SCAN single point with a search for lower states in our DFT code, 3 runs (245 atoms): 119 to 222 s each on 16 vCPUs (AMD EPYC, Intel Xeon).", "r²SCAN rough single points on the proposed forms in our DFT code, 3 runs (245 atoms): 183 to 298 s each on 16 vCPUs (Intel Xeon, Intel Xeon 6975P-C).", "relaxations with a learned potential, and not DFT, 3 runs (245 atoms): 9 to 18 s each on one shared H100.", "HSE06 relaxation in our DFT code, 3 runs (245 atoms): 349 to 499 s each on 16 vCPUs (AMD EPYC).", "HSE06 single point with a search for lower states in our DFT code (245 atoms): 36 s on one H200.", "HSE06 relaxation in our DFT code, 4 runs (245 atoms): 1,007 to 2,480 s each on 32 vCPUs (AMD EPYC, Intel Xeon).", "HSE06 single point with a search for lower states in our DFT code, 6 runs (245 atoms): 38 to 343 s each on one H100.", "HISS single point with a search for lower states in our DFT code, 3 runs (245 atoms): 66 to 81 s each on one H100.", "HISS single point with a search for lower states in our DFT code (245 atoms): 61 s on one H200.", "TASK single point with a search for lower states in our DFT code, 3 runs (245 atoms): 18 to 19 s each on one H100.", "TASK single point with a search for lower states in our DFT code (245 atoms): 170 s on 16 vCPUs (AMD EPYC).", "r²SCAN relaxation in our DFT code (245 atoms): 19 s on one H100.", "HSE06 relaxation in our DFT code (490 atoms): 28 s on one H200.", "HSE06 relaxation in our DFT code, 3 runs (490 atoms): 45 to 133 s each on one H100."]}